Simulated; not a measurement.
{"formula": "IrPt2Al3", "space_group": "P4/mmm", "property": "plasma frequency and Fermi velocity", "method": {"name": "r²SCAN", "program": "The DFT code and BoltzTraP2 26.3.1", "known_error": "In our tests on 28 metals, its plasma frequencies missed the measured ones by 13% in the median and were mostly too high, most of all in the magnets Fe and FeSn, at 1.7 and 2.6 times the measured."}, "notes": ["BoltzTraP2 interpolated the bands from 576 irreducible k-points. The sums over the Fermi surface are at 300 K, without spin–orbit coupling. The plasma frequency is Drude's, unscreened. All electrons are taken to have one mean free path λ, which isn't calculated. Correlations that make electrons heavier are left out."], "structure": {"cell": {"a": 2.902, "c": 10.049}, "sites": [["Ir", "1a", 0, 0, 0], ["Pt", "2g", 0, 0, 0.3303], ["Al", "1d", 0.5, 0.5, 0.5], ["Al", "2h", 0.5, 0.5, 0.1583]], "relaxed_in": "r²SCAN", "starting_structure": "a calculated one from the Alexandria database"}, "values": {"plasma_frequency_eV": 5.97, "rms_fermi_velocity_1e5_m_per_s": 7.86, "resistivity_times_mean_free_path_1e-16_ohm_m2": 12.2, "lowest_plasma_frequency_eV": 4.88, "highest_plasma_frequency_eV": 7.69, "resistivity_times_mean_free_path_along_best_axis_1e-16_ohm_m2": 9.37, "resistivity_times_mean_free_path_along_worst_axis_1e-16_ohm_m2": 14.5}, "ground_state": {"method": "r²SCAN", "program": "dft", "energy_above_hull_meV_per_atom": 87, "magnetic_order": "none"}, "notes_on_the_results": {"notes": ["The plasma frequency is 4.88 eV in the ab plane and 7.69 along c, with a root mean square of 5.97. On their own k-mesh, these sums have 0.31 states per eV and atom at the Fermi level.", "The resistivity times λ is 14.5 × 10⁻¹⁶ Ω m² in the ab plane and 9.37 along c, with a harmonic mean of 12.2."]}, "run_times": {"this_property": ["r²SCAN single point with band energies, 4 runs (6 atoms, 512 k-points): from 10 s (bands at 98 k-points) to 18 s (bands at 320 k-points) on 4 vCPUs (AMD EPYC), summing to 52 s.", "r²SCAN single point with band energies (6 atoms, 512 k-points, bands at 576 k-points): 6 s on 16 vCPUs (AMD EPYC).", "BoltzTraP2, band interpolation and Boltzmann transport, 3 runs (6 atoms, 5 bands): from 11 s (98 irreducible k-points) to 17 s (576 irreducible k-points) on 4 vCPUs (Intel Xeon), summing to 39 s.", "Together these used 7.7 vCPU-minutes."]}}